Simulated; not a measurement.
{"formula": "C2H4O2N2", "space_group": "P2_1/c", "property": "Bader charges", "method": {"name": "r²SCAN+rVV10, with Bader's analysis of the density", "program": "our DFT code", "known_error": "In our tests on over 100 crystals, our DFT code's and VASP's mean charges of an element differed by 0.01 e in the median, and by about 0.3 e at most, in perchlorates, where our DFT code's match a calculation with all the electrons."}, "notes": ["Sites are numbered by element in the order of the structure's list, and are given only where an element's atoms differ by 0.05 e or more.", "A Bader charge is not an oxidation state: in a salt it's usually smaller, and in an alloy it also counts how the atoms share the space.", "Our own script averages the atoms' charges, and gives any maximum of the density on a bond between two like atoms of a non-metal or metalloid to those atoms.", "The remaining notes are on the crystal's structure and ground state.", "In a crystal of molecules, the gap in r²SCAN+rVV10 was typically 35 to 45% narrower than by G₀W₀ in our tests."], "caution": "The crystal's structure or ground state is in some doubt; see the notes after the results.", "structure": {"cell": {"a": 3.384, "b": 6.15, "c": 8.778, "beta": 110.59}, "sites": [["C", "4e", 0.1071, 0.2217, 0.1381], ["H", "4e", 0.0212, 0.6131, 0.8718], ["H", "4e", 0.2927, 0.6698, 0.5996], ["O", "4e", 0.3834, 0.1506, 0.2623], ["N", "4e", 0.0645, 0.6052, 0.4967]], "relaxed_in": "r²SCAN+rVV10", "starting_structure": "a measured one from the Crystallography Open Database"}, "values": {"mean_charges_e": {"C": 1.51, "H": 0.34, "O": -1.25, "N": -0.94}, "charges_of_unlike_sites_e": {"H1": 0.12, "H2": 0.56}, "mean_basin_volumes_Å3": {"C": 6.5, "H": 3.9, "O": 16.3, "N": 12.2}}, "ground_state": {"method": "r²SCAN+rVV10", "program": "our DFT code", "energy_above_hull_meV_per_atom": 232, "magnetic_order": "none"}, "notes_on_the_results": {"notes": ["The remaining notes are on the crystal's structure and ground state.", "Learned potentials relaxed some other structures of this formula and put them higher, and DFT didn't calculate them, so one may still be lower."]}, "run_times": {"this_property": ["Our DFT code, r²SCAN+rVV10 single point with Bader charges (20 atoms, 216 k-points): 10 s on 16 vCPUs (AMD EPYC)."]}}